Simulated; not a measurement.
{"formula": "CuBr2", "space_group": "C2/m", "property": "magnetic ground state among collinear orders", "method": {"name": "r²SCAN+rVV10", "program": "dft", "known_error": "On insulators without a U in our tests, it told rightly whether a magnet has a net moment or is an antiferromagnet in 124 of 135, missed measured ordered moments by 0.4 μB on average, and gave an order to 9 of 22 that really have none. Its competing phases and elements may have used one too. Put on one zero, their energies agreed within 0.13 meV per atom in nine of ten, but about one magnetic run in fifty ended in another state."}, "notes": ["The moments are spins alone, and a site's is that within a sphere whose radius is about 0.4 of its atom's shortest bond.", "Without a U, the gap in r²SCAN+rVV10 of a compound with moments on an open d shell can be several times too narrow."], "caution": "Some of these results are doubtful; see the notes after them.", "structure": {"cell": {"a": 7.095, "b": 3.475, "c": 6.984, "beta": 119.11}, "sites": [["Cu", "2a", 0, 0, 0], ["Br", "4i", 0.2694, 0, 0.7595]], "relaxed_in": "r²SCAN+rVV10", "starting_structure": "a measured one from the Crystallography Open Database"}, "values": {"magnetic_order": "antiferromagnetic", "kind_of_order_is_decided_in_this_method": true, "net_moment_μB_per_formula_unit": 0.0, "site_moments_μB": {"Cu": [0.47, -0.47], "Br": [0.16, -0.16, 0.0]}, "list_of_orders": [{"order": "the ground state's order (spins opposed in half of the Cu–Cu pairs at 3.50 Å, 3/4 at 3.93 Å and 1/4 at 6.36 Å)", "energy_meV_per_magnetic_atom": -24}, {"order": "spins opposed in half of the Cu–Cu pairs at 3.50 Å, 3/4 at 3.93 Å and 3/4 at 6.36 Å", "energy_meV_per_magnetic_atom": -23}, {"order": "spins opposed in half of the Cu–Cu pairs at 3.50 Å, 1/4 at 3.93 Å and 3/4 at 6.36 Å", "energy_meV_per_magnetic_atom": -23}, {"order": "spins opposed in none of the Cu–Cu pairs at 3.50 Å, none at 3.93 Å and all at 6.36 Å", "energy_meV_per_magnetic_atom": -9.8}, {"order": "parallel spins", "energy_meV_per_magnetic_atom": 0}, {"order": "spins opposed in all of the Cu–Cu pairs at 3.50 Å, half at 3.93 Å and half at 6.36 Å", "energy_meV_per_magnetic_atom": 6.0}]}, "measured": ["The measured magnetic order is antiferromagnetic, in a helix that runs along the 3.47 Å axis, at 1.8 K, by neutron diffraction, on a powder (Zhao et al., arXiv:1205.5318, 2012).", "The measured ordered moment of its Cu atoms is 0.39 μB, at 1.8 K, by neutron diffraction, on a powder (Zhao et al., arXiv:1205.5318, 2012).", "A real order can be non-collinear, or repeat over a longer distance than any of the few arrangements that are calculated.", "An ordered moment that is measured by neutrons includes the orbital part, and in an antiferromagnet is lowered by zero-point fluctuations of the spins, while a calculated one is the spin within a sphere."], "ground_state": {"method": "r²SCAN+rVV10", "program": "dft", "energy_above_hull_meV_per_atom": 0}, "notes_on_the_results": {"notes": ["By their coarse meshes of k-points, the list's energies can be several meV off.", "Learned potentials relaxed some other structures of this formula and put them higher, and DFT didn't calculate them, so one may still be lower.", "Spins are opposed in half of the Cu–Cu pairs at 3.48 Å and in 3/4 at 3.95 Å.", "This is the lowest state found from 11 collinear starts. The list's distances and energies, per Cu, are from rougher runs with fewer k-points, on the structure relaxed from parallel spins. With the two compared states relaxed and with the full k-points, this state lies 27 meV per Cu below parallel spins. The list leaves out further states, from −9.1 up.", "By our own fit to the orders' energies, the couplings compete. So a non-collinear order, which this search leaves out, is likely to be lower.", "In its magnetic order, a distortion strains the crystal by up to 0.2% and shifts atoms by up to 0.01 Å, which is averaged out in the structure that is given."]}}